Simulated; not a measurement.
{"formula": "Mg2Pt2Sn", "space_group": "Immm", "property": "optical response and colour of a metal", "method": {"name": "r²SCAN", "program": "dft", "known_error": "In our tests on 21 metals, its reflectance near 633 nm missed the measured one by 4 percentage points in the median, but by 19 to 28 in copper, TiN and AuAl₂, and in an earlier test by 38 in VN."}, "notes": ["The spectrum is that of independent particles, without local fields or spin–orbit coupling. The free electrons' damping isn't calculated, but taken as 0.1 eV. The transitions between bands are smeared by 0.1 eV, and their lifetimes, which would smooth peaks and dips, are left out.", "The lowest plasmon is taken as the first energy at which ε₁ rises through zero with an ε₂ under 2, or under 5 if that zero is sharp. The strongest peak of energy loss can lie far higher. Over 8 eV ε₁ often grazes zero, so the plasmon can be many eV wide, and another zero could have counted. Its energy hasn't been tested against measurement."], "caution": "The crystal's structure or ground state is in some doubt; see the notes after the results.", "values": {"unscreened_plasma_energy_of_free_electrons_eV": 6.37, "least_unscreened_plasma_energy_over_polarisations_eV": 4.79, "polarisation_of_plasmon_and_onset": "along a", "lowest_plasmon_eV": 15.26, "interband_onset_eV": null, "reflectance_percent": {"450 nm": 38, "550 nm": 49, "633 nm": 56, "650 nm": 56}, "permittivity_at_633_nm": {"ε1": -4.1, "ε2": 8.1}, "dip_in_reflectance": {"wavelength_nm": 430, "reflectance_percent": 37}, "interband_ε2": {"0.5 eV": 31, "0.75 eV": 23, "1 eV": 9.7, "1.25 eV": 6.4, "1.5 eV": 9.8, "2 eV": 7.4, "3 eV": 9.9, "5 eV": 6.8}, "plasmonic_quality_−ε1/ε2_at_633_nm": 0.5, "colour_CIELAB": {"L*": 76, "a*": 3, "b*": 12, "C*": 13}, "sunlight_absorbed_by_an_opaque_piece_percent": 39, "daylight_through_a_10_nm_film_percent": 43, "width_of_hyperbolic_range_eV": 0.0, "absorption_of_a_small_sphere_in_water_um2_per_um3": {"400 to 700 nm": 22, "700 to 1350 nm": 8.0}, "mean_interband_ε2_from_800_to_2500_nm": 14}, "structure": {"cell": {"a": 4.367, "b": 5.573, "c": 7.695}, "sites": [["Mg", "4i", 0, 0, 0.3079], ["Pt", "4g", 0, 0.2653, 0], ["Sn", "2b", 0, 0.5, 0.5]], "relaxed_in": "r²SCAN", "starting_structure": "a guess, made by putting other elements into a known structure and scaling its cell"}, "ground_state": {"method": "r²SCAN", "program": "dft", "energy_above_hull_meV_per_atom": 114, "magnetic_order": "none"}, "notes_on_the_results": {"notes": ["A reflectance is a flat surface's at normal incidence, and the colour is that of its mirror reflection in daylight. They and ε are means over polarisations. The film is free-standing, and the sunlight is AM1.5G. The sphere is far smaller than the wavelength, and a value for a range is a mean over photon energy. The dip is the lowest clear local minimum from 390 to 750 nm, and its place is only rough.", "The crystal is so anisotropic that the film is calculated from the whole tensor of ε, and not from its mean. The film's value is the daylight that passes through flat grains which are much wider than the wavelength, averaged over all their orientations, for unpolarised light that falls face on. A single crystal 10 nm thick would pass 39 to 50%, depending on its orientation. A film whose grains are far smaller than its thickness would pass 44%, by Bruggeman's effective medium. We haven't tested either model of the grains against a measured film, and grains of a size between them can give a value outside both.", "The free electrons' plasma energy is 6.37 eV (8.4 along a, 4.8 along b and 5.4 along c). The plasmon is given for light polarised along a, where the crystal conducts best. That polarisation's ε₁ first rises through zero at 2.99 eV, but with an ε₂ of 7.1 that is too damped to count as a plasmon. The lowest zero that is sharp, or has little loss, is the plasmon at 15.26 eV.", "Up to 8 eV, the mean ε₂ of the transitions between bands has local peaks of 9.8 at 1.5 eV and 12 at 3.6 eV. For light polarised along a, the ε₂ of the transitions between bands is already over 1 at 0.3 eV, the lowest energy that is looked at, so no onset is given. A clear window, in which it stays under 1 just above the plasmon, is looked for only where the plasmon lies under 5 eV.", "At 633 nm, by axis, ε is −16 + 6.7i along a, 7.1 + 9.0i along b and −3.5 + 8.6i along c. Depending on the polarisation, it reflects 84% along a, 34% along b and 50% along c, a contrast of 49 points by the unrounded values.", "Between 0.5 and 5 eV, a small sphere of it in water absorbs with its most prominent peak at 2.59 eV, where its cross-section for each volume is 28 μm² per μm³ and ε is −4.1 + 5.4i for the polarisation that absorbs most. By 5 eV that cross-section has risen further, to 72. The sphere's plasmon needs ε₁ near −3.5 and a small ε₂.", "From 1.36 eV to 2.98 eV, ε₁ is negative for one polarisation and positive for another, and that is the widest of several such stretches. But to count as hyperbolic it has to be larger in size than ε₂ in both, and no such range is 0.05 eV wide. Within that stretch it comes nearest at 2.48 eV, where ε is −5.5 + 5.1i along a, 8.5 + 9.3i along b and 1.6 + 6.2i along c.", "The remaining notes are on the crystal's structure and ground state.", "Another structure of this formula, one from our own calculations in space group P3m1, lies 91 meV per atom below the crystal."]}, "run_times": {"this_property": ["r²SCAN single point with independent-particle optics (5 atoms, 600 k-points, 74 bands, k·p interpolation between the k-points): 61 s on 4 vCPUs (AMD EPYC)."]}}